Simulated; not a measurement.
{"step": "CNH2* → CNH* + H*", "face": "Mo₅Si₃(110)", "about": "Part of a network of reactions for the thermal atomic layer deposition of Mo5Si3 on itself. The slab was cut from the crystal at rev-vdW-DF2's lattice (a = 9.661, c = 4.905 Å), and is 6.8 Å thick, with its lowest 39% of atoms held and Si outermost. In rev-vdW-DF2 it had the lowest surface energy of 18 endings of 3 low-index faces that aren't polar, each in its smallest cell, at chemical potentials midway between those of the film's equilibria with its two neighbouring solids. In rev-vdW-DF2's tests of this slab with Cl, CO and an adatom, a finer k-mesh than the energies' moved an energy of adsorption by up to 0.01 eV (0.7%), a wider cell (where the site was the same) by 0.010 eV (0.5%), and more held layers by 0.11 eV (5.8%), where the percentages are of those energies' mean size.", "method": "Plane-wave PAW DFT in our DFT code. rev-vdW-DF2 made the structures and vibrations, from starts that learned potentials proposed, and r²SCAN+rVV10, optB88-vdW and RPBE are single points on those structures. optB88-vdW is close kin to rev-vdW-DF2, so their agreement shows little, and RPBE has no dispersion, so it binds large fragments too weakly. A star marks what is adsorbed. Each fragment is alone in its cell on a clean face, where a film that grows is crowded and rough. Energies are electronic, with no zero-point energy unless they say so. The slab is Mo30Si24, with its lowest 21 atoms held, in a cell of 1.01 nm² by 22.5 Å, with a dipole correction. Its k-mesh is 2×2 shifted for structures and 3×3 for energies, which are extrapolated from a Gaussian smearing of 0.2 eV. Each energy had a search for lower electronic states. rev-vdW-DF2's also tested for a magnet, and the other methods have spin only where it found one. Wavenumbers are with the slab held still, so by the reduced mass the stretch of a bond to one of its atoms is too low, by up to about half where that atom is much the lighter. Reactants and products are each at their lowest found, and apart, from runs that aren't among those timed here. Atoms count as bonded within 1.22 times the sum of their covalent radii plus 0.1 Å, and hollows of different stacking aren't told apart.", "search": "The learned potential PET-MAD began 18 scans and 40 guesses with the bonds half made, and refined the lowest, which it also tried at 24 other places. Another learned potential climbed from 32 copies of the lowest tops. DFT tried 4 of the lowest paths, and a lower one may exist. Moves between sites and conformers are taken to be faster than the step. One calculator jumped between all these structures, which is the likely cause of any warning on its trajectory's energy.", "known_errors": ["Against 15 barriers of small molecules on Ru, Rh, Ir and NiAl, derived from measurements (three are those of functionals that match molecular beams, one of them RPBE), the mean absolute error was 0.41 eV (46% of the mean size) in rev-vdW-DF2, 0.50 (55%) in r²SCAN+rVV10, 0.35 (39%) in optB88-vdW and 0.16 (18%) in RPBE. On average rev-vdW-DF2 put the 7 from the gas 0.56 eV (77%) too low, the 5 splittings on the surface 0.29 eV (31%) too low and the 3 recombinations 0.28 eV (22%) too high. In rev-vdW-DF2, 29 differences between them of over 0.2 eV (0.87 on average) were 58% off, and 86% had the right sign. So rev-vdW-DF2 missed our pass mark (0.2 eV and 25%, with differences under 50% off and 85% right in sign). RPBE met it. Trends between faces are barely tested. No measured case had a halogen, a precursor or a large ligand, or was on Mo or a silicide.", "A random 162 steps were searched again on PET-MAD alone, about three times as hard and from another seed. In rev-vdW-DF2 its top was over 0.1 eV lower (about 14% of a typical barrier) in 24, and that much higher in 11. Only 10 of the lower ones were converged saddles that lead to the products, and those were at most 0.5 eV lower.", "As a test of the program alone, VASP made r²SCAN+rVV10 single points on the same structures for 1099 steps of smaller fragments without spin. Its barriers differed from our DFT code's by a mean 0.004 eV (0.6% of their mean size), and by at most 0.03."], "outcome": "The top is a saddle that was converged on DFT's forces, with a negative curvature along its mode. DFT relaxations from its two sides gave the structures before and after it. Those could stop at 0.05 eV/Å, so either may be a shelf and no true minimum.", "top_above_the_reactants_eV": {"rev-vdW-DF2": 1.5, "r²SCAN+rVV10": 1.59, "optB88-vdW": 1.55, "RPBE": 1.74, "range": "0.24 eV, 15% of their mean size (0.09 eV without RPBE)"}, "reaction_energy_eV": {"rev-vdW-DF2": 0.39, "r²SCAN+rVV10": 0.38, "optB88-vdW": 0.38, "RPBE": 0.54, "range": "0.16 eV, 38% of their mean size (0.01 eV without RPBE)", "signs": "agree"}, "rates": {"about": "By transition-state theory, at kT/h over the highest in free energy of the top and the two sides, with no tunnelling, diffusion or count of equivalent paths. Where two fragments meet, a constant is per site, and is to be multiplied by both coverages. The adsorbate's atoms vibrate harmonically on a rigid slab, with imaginary modes and those under 50 cm⁻¹ raised to that, which understates the entropy of what is loosely bound.", "°C": [200, 300, 400], "forward": {"rev-vdW-DF2_zero_point_change_to_the_top_eV": -0.2, "rev-vdW-DF2_prefactor_over_the_top_at_300_°C_per_s": "1.8e+12", "log10_rate_constant_per_s": {"rev-vdW-DF2": [-1.6, 0.9, 2.6], "r²SCAN+rVV10": [-2.6, 0.0, 1.9], "optB88-vdW": [-2.2, 0.4, 2.2], "RPBE": [-4.2, -1.3, 0.8], "range": [2.6, 2.2, 1.8], "range_without_RPBE": [1.0, 0.9, 0.7]}}, "backward": {"rev-vdW-DF2_zero_point_change_to_the_top_eV": -0.04, "rev-vdW-DF2_prefactor_over_the_top_at_300_°C_per_s": "3.2e+12", "log10_rate_constant_per_s": {"rev-vdW-DF2": [1.1, 3.1, 4.5], "r²SCAN+rVV10": [0.1, 2.3, 3.8], "optB88-vdW": [0.5, 2.6, 4.1], "RPBE": [0.1, 2.3, 3.8], "range": [1.0, 0.8, 0.7], "range_without_RPBE": [1.0, 0.8, 0.7]}}}, "in_rev-vdW-DF2": {"apart": {"CNH2*": "C to 2 Mo", "CNH*": "C to 2 Mo; N to 1 Mo", "H*": "H to 2 Mo"}, "along_the_path": {"before": {"eV_against_the_top_on_the_structures_mesh": -1.09, "parting_N2–H4_Å": 1.03, "bonded": "C to 2 Mo and 1 Si; N to 1 Mo"}, "top": {"eV_against_the_top_on_the_structures_mesh": 0.0, "parting_N2–H4_Å": 1.57, "bonded": "C to 2 Mo and 1 Si; N to 1 Mo; H to 1 Si"}, "after": {"eV_against_the_top_on_the_structures_mesh": -0.55, "parting_N2–H4_Å": 2.79, "bonded": "C to 2 Mo and 1 Si; N to 1 Mo; H to 1 Si"}}, "at_the_top": {"bonds_to_the_slab_Å": {"C1–Si(s)": [1.93], "C1–Mo(s)": [2.08, 2.23], "N2–Mo(s)": [2.29], "H4–Si(s)": [1.65]}, "own_bonds_Å": {"C1–N2": 1.34, "N2–H3": 1.03}, "bader_charge_e": -1.42, "bader_charges_e": {"C1": -0.53, "N2": -1.1, "H3": 0.38, "H4": -0.18}, "work_function_eV": {"clean": 4.92, "with_it": 4.71}, "d_band_centre_of_the_bonded_atoms_when_clean_eV": -0.32, "largest_move_of_a_slab_atom_Å": 0.15, "wavenumbers_cm-1": "1109i 234 301 375 437 504 641 838 1062 1169 1308 3314", "structure_Å": "C1 0.00 0.00 0.31; N2 0.96 0.36 1.16; H3 1.38 -0.38 1.74; H4 1.51 1.83 1.24; Si(s) -1.09 1.11 -0.82; Mo(s) 1.80 0.33 -0.97; Mo(s) -0.22 -1.65 -0.95; Si(s) 2.22 2.80 0.11"}}, "run_times": ["a search for a fragment's poses with the learned potential PET-MAD (58 atoms): 162 s on 16 vCPUs (AMD EPYC).", "a search for a step's saddles with the learned potential PET-MAD (58 atoms): 814 s on 16 vCPUs (Intel Xeon).", "rev-vdW-DF2 search for a saddle and its ends in our DFT code, with the learned potential PET-MAD choosing the steps, 2 runs (58 atoms): 457 to 560 s each on 16 vCPUs (AMD EPYC, Intel Xeon).", "rev-vdW-DF2 relaxation of a slab in our DFT code (54 atoms): 20 s on 16 vCPUs (AMD EPYC).", "rev-vdW-DF2 single point on a slab in our DFT code, with a search for lower electronic states, 3 runs (54 to 58 atoms): 14 to 478 s each on 16 vCPUs (AMD EPYC, Intel Xeon).", "r²SCAN+rVV10 single point on a slab in our DFT code, with a search for lower electronic states, 2 runs (54 to 58 atoms): 72 to 105 s each on 16 vCPUs (AMD EPYC, Intel Xeon).", "optB88-vdW single point on a slab in our DFT code, with a search for lower electronic states, 2 runs (54 to 58 atoms): 19 to 49 s each on 16 vCPUs (AMD EPYC, Intel Xeon).", "RPBE single point on a slab in our DFT code, with a search for lower electronic states, 2 runs (54 to 58 atoms): 16 to 46 s each on 16 vCPUs (AMD EPYC, Intel Xeon).", "searches for saddles and their ends with a learned potential, and not DFT (58 atoms): 35 s on one shared H100.", "rev-vdW-DF2 force constants of an adsorbate by finite differences in our DFT code (58 atoms): 268 s on 16 vCPUs (Intel Xeon)."]}